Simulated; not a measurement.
{"formula": "Sr8Pt2Au3", "space_group": "Cmmm", "property": "orbital make-up of the electronic states", "method": {"name": "r²SCAN, with Löwdin's projections of the states", "program": "our DFT code", "known_error": "In our tests on 61 crystals, our DFT code and VASP agreed within 0.05 eV on a centre and 1 point on a share nine times in ten, but another choice of orbitals often changes a share by 10 to 60% of itself, and typically moves a centre by 0.1 eV, or by 0.3 for an early metal's d and 0.7 for a metal's p."}, "notes": ["Our DFT code projects the states on free atoms' orbitals, made orthogonal by Löwdin's method, and our own script averages over energy, so counts and shares are approximate.", "A shell's centre is the mean energy of the middle 80% of its filled states, over all its element's atoms, and its marks are the means around their 10% and 90% points. Its count includes its share of the bonds, so a formally empty shell has one too.", "Energies are from the Fermi level, and states are counted down to −12 eV. A shell may have gaps between its marks, so its centre is a mean and needn't be a level. Weight in a distant band can pull a mark far out, and the centre too.", "Densities of states are of both spins, and are converged to about 5%, except beside narrow peaks and in dips. Those at the Fermi level are averaged over about 0.1 eV, so beside a steep edge they take in its tail.", "The rest of the states lies in shells that aren't named, such as most elements' outer s, or in no orbital, as between the atoms. Most metals' empty p shells aren't projected on, so their neighbours' counts and shares take in part of that weight.", "The empty d shell of Sr is projected on for the shares, and not for the counts.", "The d shell of Sr is wide enough to take in part of the neighbours' states, so its weight at the Fermi level can be too high.", "These states are calculated without spin–orbit coupling, which would split Au 5d and Pt 5d."], "values": {"filled_shells": {"Pt 5d": {"electrons_per_atom": 9.6, "centre_eV": -2.87, "lower_mark_eV": -3.0, "upper_mark_eV": -2.7}, "Au 5d": {"electrons_per_atom": 9.9, "centre_eV": -4.79, "lower_mark_eV": -5.0, "upper_mark_eV": -4.4}}, "states_at_the_fermi_level_per_eV_per_atom": 0.61, "mean_states_per_eV_per_atom_in_ranges_from_the_fermi_level": {"−1.5 to 0 eV": 0.45, "−0.3 to 0 eV": 0.56, "0 to 0.3 eV": 0.6, "0 to 1.5 eV": 0.78}, "shares_at_the_fermi_level_percent": {"Sr 4d": 68, "Pt 5d": 2, "Au 5d": 1, "the rest": 28}, "states_at_the_fermi_level_per_eV_per_atom_of_its_element": {"Sr 4d": 0.67, "Pt 5d": 0.086, "Au 5d": 0.03}}, "structure": {"cell": {"a": 10.65, "b": 14.974, "c": 5.274}, "sites": [["Sr", "4i", 0, 0.1291, 0], ["Sr", "4i", 0, 0.3739, 0], ["Sr", "8q", 0.2486, 0.3723, 0.5], ["Pt", "4j", 0, 0.2485, 0.5], ["Au", "2c", 0.5, 0, 0.5], ["Au", "4g", 0.2452, 0, 0]], "relaxed_in": "r²SCAN", "starting_structure": "a calculated one from the Alexandria database"}, "ground_state": {"method": "r²SCAN", "program": "our DFT code", "energy_above_hull_meV_per_atom": 53, "magnetic_order": "none"}, "notes_on_the_results": {"notes": ["Within 1.5 eV of the Fermi level the density of states, per eV and atom and averaged over about 0.1 eV, is highest (0.95) at +1.00 eV. Within 1.5 eV of the Fermi level it is lowest (0.12) at −0.60 eV."]}, "run_times": {"this_property": ["Our DFT code, r²SCAN single point with density of states, 2 runs (13 atoms, 112 k-points, 832-point k-mesh for the density of states): 28 to 76 s each on 16 vCPUs.", "Of these, the runs added for the analysis of the shells (methods run: r²SCAN) used 7.5 vCPU-minutes.", "Of these, the runs added for the analysis of the Fermi level (methods run: r²SCAN) used 20 vCPU-minutes.", "A calculation may also rest on runs that weren't added for it."]}}